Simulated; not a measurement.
{"formula": "Bi2Te2S", "space_group": "P2_1/m", "property": "orbital make-up of the electronic states", "method": {"name": "r²SCAN+rVV10, with Löwdin's projections of the states", "program": "our DFT code", "known_error": "In our tests on 61 crystals, our DFT code and VASP agreed within 0.05 eV on a centre and 1 point on a share nine times in ten, but another choice of orbitals often changes a share by 10 to 60% of itself, and typically moves a centre by 0.1 eV, or by 0.3 for an early metal's d and 0.7 for a metal's p."}, "notes": ["Our DFT code projects the states on free atoms' orbitals, made orthogonal by Löwdin's method, and our own script averages over energy, so counts and shares are approximate.", "A shell's centre is the mean energy of the middle 80% of its filled states, over all its element's atoms, and its marks are the means around their 10% and 90% points. Its count includes its share of the bonds, so a formally empty shell has one too.", "Energies are from the valence-band top, and states are counted down to −17 eV. A shell may have gaps between its marks, so its centre is a mean and needn't be a level. Weight in a distant band can pull a mark far out, and the centre too.", "The shares of the highest filled and the lowest empty state are means over any states that are degenerate with them. Those within 0.3 eV can differ, since a flatter band nearby can outweigh that state.", "The rest of the states lies in shells that aren't named, such as most elements' outer s, or in no orbital, as between the atoms.", "These states are calculated without spin–orbit coupling, which would split Bi 6p and Te 5p, and could mix or swap the make-up of the band edges.", "The remaining notes are on the crystal's structure and ground state.", "The ground state's two gaps alone don't show whether spin–orbit coupling has inverted the bands.", "Without spin–orbit coupling, the gap in r²SCAN+rVV10 of a compound of Pb, Bi or Po can be far wider than the real one, as it is in PbTe and Bi₂Te₃.", "With spin–orbit coupling a gap in r²SCAN+rVV10 is usually too narrow, unless the bands are inverted, so it needn't be nearer the real one than the gap without."], "structure": {"cell": {"a": 6.237, "b": 4.355, "c": 12.187, "beta": 101.94}, "sites": [["Bi", "2e", 0.0998, 0.25, 0.1448], ["Bi", "2e", 0.2817, 0.25, 0.5925], ["Te", "2e", 0.6317, 0.25, 0.2312], ["Te", "2e", 0.8039, 0.25, 0.6124], ["S", "2e", 0.7722, 0.25, 0.9571]], "relaxed_in": "r²SCAN+rVV10", "starting_structure": "a calculated one from the Alexandria database"}, "values": {"filled_shells": {"Bi 6s": {"electrons_per_atom": 2.0, "centre_eV": -10.65, "lower_mark_eV": -13.2, "upper_mark_eV": -4.6}, "Bi 6p": {"electrons_per_atom": 2.5, "centre_eV": null, "lower_mark_eV": null, "upper_mark_eV": -1.7}, "Te 5s": {"electrons_per_atom": 1.9, "centre_eV": -10.5, "lower_mark_eV": -12.3, "upper_mark_eV": -7.5}, "Te 5p": {"electrons_per_atom": 4.4, "centre_eV": -1.98, "lower_mark_eV": -4.8, "upper_mark_eV": -0.5}, "S 3p": {"electrons_per_atom": 4.6, "centre_eV": -2.7, "lower_mark_eV": -5.4, "upper_mark_eV": -0.9}}, "shares_within_0.3_eV_of_the_valence_band_top_percent": {"Te 5p": 77, "S 3p": 10, "Bi 6s": 8, "Bi 6p": 3, "the rest": 2}, "shares_within_0.3_eV_of_the_conduction_band_bottom_percent": {"Bi 6p": 70, "Te 5p": 16, "Te 5s": 7, "S 3p": 2, "Bi 6s": 1, "the rest": 4}, "shares_of_the_highest_filled_state_percent": {"Te 5p": 80, "Bi 6s": 10, "S 3p": 6, "Bi 6p": 2, "the rest": 2}, "shares_of_the_lowest_empty_state_percent": {"Bi 6p": 82, "Te 5s": 10, "Te 5p": 5, "Bi 6s": 1, "the rest": 3}}, "ground_state": {"method": "r²SCAN+rVV10", "program": "our DFT code", "energy_above_hull_meV_per_atom": 95, "magnetic_order": "none"}, "notes_on_the_results": {"notes": ["Part of Bi 6p lies far down, among the s bands, which pull its lower mark down to −9.9 eV, and can pull its centre too, which comes out at −3.78 eV, so neither is given as a value.", "The remaining notes are on the crystal's structure and ground state.", "Started from a learned potential's guess instead, DFT relaxes the crystal into another form, with space group P2_1/m and 34.35 Å³ per atom, which is 41 meV per atom lower.", "The crystal lies 95 meV per atom above another structure of this formula, a measured one (COD 9012420) in space group R-3m."]}, "run_times": {"this_property": ["Our DFT code, r²SCAN+rVV10 single point with density of states (10 atoms, 105 k-points, 585-point k-mesh for the density of states): 35 s on 16 vCPUs (AMD EPYC)."]}}